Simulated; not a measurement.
{"formula": "Bi2SbS4I", "space_group": "C2/m", "property": "Bader charges", "method": {"name": "r²SCAN+rVV10, with Bader's analysis of the density", "program": "our DFT code", "known_error": "In our tests on over 100 crystals, our DFT code's and VASP's mean charges of an element differed by 0.01 e in the median, and by about 0.3 e at most, in perchlorates, where our DFT code's match a calculation with all the electrons."}, "notes": ["Sites are numbered by element in the order of the structure's list, and are given only where an element's atoms differ by 0.05 e or more.", "A Bader charge is not an oxidation state: in a salt it's usually smaller, and in an alloy it also counts how the atoms share the space.", "Our own script averages the atoms' charges, and gives any maximum of the density on a bond between two like atoms of a non-metal or metalloid to those atoms.", "The values leave out spin–orbit coupling.", "The remaining notes are on the crystal's structure and ground state.", "The ground state's two gaps alone don't show whether spin–orbit coupling has inverted the bands.", "Without spin–orbit coupling, the gap in r²SCAN+rVV10 of a compound of Pb, Bi or Po can be far wider than the real one, as it is in PbTe and Bi₂Te₃.", "With spin–orbit coupling a gap in r²SCAN+rVV10 is usually too narrow, unless the bands are inverted, so it needn't be nearer the real one than the gap without."], "values": {"mean_charges_e": {"Bi": 1.32, "Sb": 1.3, "S": -0.86, "I": -0.5}, "charges_of_unlike_sites_e": {"S1": -0.82, "S2": -0.9}, "mean_basin_volumes_Å3": {"Bi": 22.8, "Sb": 20.1, "S": 26.6, "I": 39.5}}, "structure": {"cell": {"a": 12.906, "b": 3.971, "c": 9.054, "beta": 114.21}, "sites": [["Bi", "4i", 0.2152, 0, 0.7481], ["Sb", "2a", 0, 0, 0], ["S", "4i", 0.1665, 0, 0.3101], ["S", "4i", 0.3741, 0, 0.0593], ["I", "2d", 0, 0.5, 0.5]], "relaxed_in": "r²SCAN+rVV10", "starting_structure": "a calculated one from the Alexandria database"}, "ground_state": {"method": "r²SCAN+rVV10", "program": "our DFT code", "energy_above_hull_meV_per_atom": 47, "magnetic_order": "none"}, "run_times": {"this_property": ["Our DFT code, r²SCAN+rVV10 single point with Bader charges (8 atoms, 200 k-points): 45 s on 4 vCPUs (Intel Xeon)."]}}